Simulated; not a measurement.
{"formula": "NbPtSe4", "space_group": "Cm", "property": "Bader charges", "method": {"name": "r²SCAN+rVV10, with Bader's analysis of the density", "program": "our DFT code", "known_error": "In our tests on over 100 crystals, our DFT code's and VASP's mean charges of an element differed by 0.01 e in the median, and by about 0.3 e at most, in perchlorates, where our DFT code's match a calculation with all the electrons."}, "notes": ["Sites are numbered by element in the order of the structure's list, and are given only where an element's atoms differ by 0.05 e or more.", "A Bader charge is not an oxidation state: in a salt it's usually smaller, and in an alloy it also counts how the atoms share the space.", "Our own script averages the atoms' charges, and gives any maximum of the density on a bond between two like atoms of a non-metal or metalloid to those atoms.", "Electrons between the atoms, as in an electride, count as an atom's unless the density has a maximum there.", "The values leave out spin–orbit coupling."], "values": {"mean_charges_e": {"Pt": 0.02, "Nb": 1.66, "Se": -0.42}, "charges_of_unlike_sites_e": {"Se1": -0.53, "Se2": -0.27, "Se3": -0.33, "Se4": -0.55}, "mean_basin_volumes_Å3": {"Pt": 17.5, "Nb": 13.0, "Se": 25.9}}, "structure": {"cell": {"a": 12.764, "b": 3.563, "c": 6.043, "beta": 102.33}, "sites": [["Pt", "2a", 0, 0, 0], ["Nb", "2a", 0.4962, 0, 0.5841], ["Se", "2a", 0.1077, 0, 0.4089], ["Se", "2a", 0.391, 0, 0.1419], ["Se", "2a", 0.6358, 0, 0.9346], ["Se", "2a", 0.8561, 0, 0.6264]], "relaxed_in": "r²SCAN+rVV10", "starting_structure": "a calculated one from the Alexandria database"}, "ground_state": {"method": "r²SCAN+rVV10", "program": "our DFT code", "energy_above_hull_meV_per_atom": 105, "magnetic_order": "none"}, "run_times": {"this_property": ["Our DFT code, r²SCAN+rVV10 single point with Bader charges (6 atoms, 756 k-points): 20 s on 16 vCPUs (AMD EPYC)."]}}